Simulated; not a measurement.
{"formula": "Sr2P4O12·6H2O", "space_group": "P-1", "property": "orbital make-up of the electronic states", "method": {"name": "r²SCAN, with Löwdin's projections of the states", "program": "our DFT code", "known_error": "In our tests on 61 crystals, our DFT code and VASP agreed within 0.05 eV on a centre and 1 point on a share nine times in ten, but another choice of orbitals often changes a share by 10 to 60% of itself, and typically moves a centre by 0.1 eV, or by 0.3 for an early metal's d and 0.7 for a metal's p."}, "notes": ["Our DFT code projects the states on free atoms' orbitals, made orthogonal by Löwdin's method, and our own script averages over energy, so counts and shares are approximate.", "A shell's centre is the mean energy of the middle 80% of its filled states, over all its element's atoms, and its marks are the means around their 10% and 90% points. Its count includes its share of the bonds, so a formally empty shell has one too.", "What a shell has below the lowest energy that is counted, as in the 2s bands of N, O and F, is left out, so its count can be short.", "Energies are from the valence-band top, and states are counted down to −12 eV. A shell may have gaps between its marks, so its centre is a mean and needn't be a level. Weight in a distant band can pull a mark far out, and the centre too.", "The shares of the highest filled and the lowest empty state are means over any states that are degenerate with them. Those within 0.3 eV can differ, since a flatter band nearby can outweigh that state.", "The empty d shell of Sr is projected on for the shares, and not for the counts.", "The d shell of Sr is wide enough to take in part of the neighbours' states, so its weight in the filled states can be too high.", "The remaining notes are on the crystal's structure and ground state.", "A real form can lie above another if it is made at high pressure or temperature. DFT can also misrank two forms, as r²SCAN puts rutile above anatase, and hcp Co above bcc.", "The gap in r²SCAN is typically 20 to 30% too narrow, by our tests."], "caution": "Some of these results are doubtful; see the notes after them.", "structure": {"cell": {"a": 6.619, "b": 7.335, "c": 8.575, "alpha": 102.09, "beta": 109.91, "gamma": 95.34}, "sites": [["Sr", "2i", 0.096, 0.254, 0.1912], ["H", "2i", 0.2308, 0.5107, 0.7409], ["H", "2i", 0.2518, 0.4664, 0.913], ["H", "2i", 0.3411, 0.3264, 0.5716], ["H", "2i", 0.2824, 0.1441, 0.8973], ["H", "2i", 0.3432, 0.5317, 0.5556], ["H", "2i", 0.4772, 0.2958, 0.0415], ["P", "2i", 0.2593, 0.8037, 0.2608], ["P", "2i", 0.3435, 0.9077, 0.6263], ["O", "2i", 0.1393, 0.8974, 0.1274], ["O", "2i", 0.195, 0.9169, 0.7227], ["O", "2i", 0.2018, 0.8875, 0.4274], ["O", "2i", 0.2426, 0.5713, 0.8577], ["O", "2i", 0.2442, 0.4127, 0.5332], ["O", "2i", 0.2354, 0.5951, 0.2239], ["O", "2i", 0.3177, 0.2591, 0.9897], ["O", "2i", 0.4813, 0.1193, 0.6759], ["O", "2i", 0.4946, 0.7677, 0.6383]], "relaxed_in": "r²SCAN", "starting_structure": "a measured one from the Crystallography Open Database"}, "values": {"filled_shells": {"H 1s": {"electrons_per_atom": 0.4, "centre_eV": -6.05, "lower_mark_eV": -6.8, "upper_mark_eV": -3.3}, "P 3p": {"electrons_per_atom": 1.1, "centre_eV": -5.23, "lower_mark_eV": -9.5, "upper_mark_eV": -1.5}, "O 2p": {"electrons_per_atom": 5.0, "centre_eV": -2.64, "lower_mark_eV": -6.7, "upper_mark_eV": -0.4}}, "shares_within_0.3_eV_of_the_valence_band_top_percent": {"O 2p": 97, "P 3p": 1, "Sr 4d": 1, "the rest": 2}, "shares_within_0.3_eV_of_the_conduction_band_bottom_percent": {"H 1s": 21, "O 2p": 4, "the rest": 74}, "shares_of_the_highest_filled_state_percent": {"O 2p": 98, "P 3p": 1, "the rest": 2}, "shares_of_the_lowest_empty_state_percent": {"H 1s": 20, "O 2p": 2, "the rest": 77}}, "ground_state": {"method": "r²SCAN", "program": "our DFT code", "energy_above_hull_meV_per_atom": 25, "magnetic_order": "none"}, "notes_on_the_results": {"notes": ["The rest of the states lies in shells that aren't named, such as most elements' outer s, or in no orbital, as between the atoms. At the conduction-band bottom it is so large that the named shells are a poor description. Most metals' empty p shells aren't projected on, so their neighbours' counts and shares take in part of that weight.", "The remaining notes are on the crystal's structure and ground state.", "The crystal lies 25 meV per atom above another structure of this formula, one built by analogy with a form of CaH₆P₂O₉, in space group P-1 too but with its atoms arranged differently."]}, "run_times": {"this_property": ["Our DFT code, r²SCAN single point with density of states, 2 runs (36 atoms, 4×4×4 k-mesh, 504-point k-mesh for the density of states): 63 to 67 s each on 16 vCPUs (AMD EPYC).", "Of these, the runs added for the analysis of the shells (methods run: r²SCAN) used 18 vCPU-minutes.", "Of these, the runs added for the analysis of the band edges (methods run: r²SCAN) used 17 vCPU-minutes.", "A calculation may also rest on runs that weren't added for it."]}}